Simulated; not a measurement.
{"formula": "AgInTeSe", "space_group": "I2_12_12_1", "property": "piezoelectric response", "method": {"name": "r²SCAN+rVV10, from the Berry phases and stresses of strained cells, the Born charges and the vibrations at Γ, at 0 K, with the response to a field in r²SCAN", "program": "dft", "known_error": "In our tests of r²SCAN on three crystals like wurtzite, d₃₃ was 2 to 20% from the measured one, and a soft crystal's coefficients, or those whose electrons' and atoms' parts largely cancel, can be much further off."}, "notes": ["The coefficients are the independent ones of one domain, in Voigt's notation, with x along a and y in the plane of a and b. e is for a held strain, and d for a free crystal.", "The remaining notes are on the crystal's structure and ground state.", "The ground state's two gaps alone don't show whether spin–orbit coupling has inverted the bands.", "r²SCAN+rVV10 puts Cu's and Ag's filled d levels too high, so such a compound's gap is typically 0.6 to 1.1 eV too narrow, and can close.", "With spin–orbit coupling a gap in r²SCAN+rVV10 is usually too narrow, unless the bands are inverted, so it needn't be nearer the real one than the gap without."], "caution": "Some of these results are doubtful; see the notes after them.", "values": {"largest_longitudinal_e_C_per_m2": 0.19, "largest_longitudinal_d_pC_per_N": 5.3, "largest_shear_d_pC_per_N": 11.8, "size_of_hydrostatic_d_pC_per_N": 0.0, "largest_longitudinal_g_mV_m_per_N": 49.9, "largest_thickness_coupling_k2_percent": 0.5, "largest_shear_thickness_coupling_k2_percent": 2.0, "largest_clamped_film_e31f_C_per_m2": 0.22, "largest_harvesting_figure_GPa": 0.4, "e_C_per_m2": {"e14": 0.18, "e25": 0.21, "e36": 0.11}, "d_pC_per_N": {"d14": 10.6, "d25": 11.8, "d36": 5.5}, "elastic_constants_GPa": {"C11": 56.7, "C12": 43.3, "C13": 42.3, "C22": 61.2, "C23": 44.3, "C33": 57.1, "C44": 17.3, "C55": 17.6, "C66": 19.7}}, "structure": {"cell": {"a": 6.239, "b": 6.37, "c": 12.242}, "sites": [["Ag", "4c", 0, 0.25, 0.1101], ["In", "4c", 0, 0.25, 0.6203], ["Te", "4a", 0.7618, 0, 0.25], ["Se", "4b", 0.25, 0.9871, 0]], "relaxed_in": "r²SCAN+rVV10", "starting_structure": "a calculated one from the Materials Project"}, "ground_state": {"method": "r²SCAN+rVV10", "program": "dft", "energy_above_hull_meV_per_atom": 11, "magnetic_order": "none"}, "notes_on_the_results": {"notes": ["The longitudinal e is largest in size along (x, y, z) = (0.58, 0.58, 0.58), at +0.19 C/m². Of that, −0.68 comes from the electrons with the atoms held, and +0.87 from the atoms' shifts.", "A plate's most nearly longitudinal thickness vibration has a coupling k² of up to 0.5%, with the plate's normal along (x, y, z) = (0.58, 0.58, 0.58). Along it, the static permittivity with the cell held is 11.9, and the stiffness against stretching is 73 GPa. A shear thickness vibration's k² is up to 2.0%, with the normal along (x, y, z) = (0.71, 0.71, 0.00). Its motion is along (x, y, z) = (0.00, 0.00, 1.00), with an e of 0.19 C/m² in size and a stiffness at zero field of 17.5 GPa. The static permittivity along that normal is 11.8.", "In a film that its substrate holds in the plane, the transverse coefficient e₃₁,f, which is the charge on its faces for a stretch in the plane, is up to 0.22 C/m² in size, with the film's normal along (x, y, z) = (0.56, 0.56, 0.61). With that normal, e₃₁,f is −0.22 C/m² for a stretch along (x, y, z) = (−0.46, −0.39, 0.80), against −0.17 for one across that. Of the −0.22, +0.65 comes from the electrons with the atoms held, and −0.87 from the atoms' shifts. The harvesting figure e₃₁,f²/ε is up to 0.4 GPa, with the normal along (x, y, z) = (0.56, 0.56, 0.61), where the film's relative permittivity is 12.0.", "In size, the largest longitudinal d is 5.3 pC/N, along (x, y, z) = (0.58, 0.58, 0.58). The largest voltage coefficient g of a plate with electrodes on its faces, which is d over the free crystal's permittivity, both along its normal, is 49.9 mV m/N, along (x, y, z) = (0.58, 0.58, 0.57). The largest shear coefficient of any cut is 11.8 pC/N in size, with the field along b, and the shear in the plane normal to the field. The crystal isn't polar, so an equal pressure on all sides gives no polarisation.", "The electrons' and the atoms' parts largely cancel, so e and the figures that follow from it are rough.", "The lowest vibration at Γ, at 19 cm⁻¹, is too near zero to tell whether the crystal would distort.", "Spin–orbit coupling may invert the bands, and these values, which leave it out, could then be far off."]}, "run_times": {"this_property": ["r²SCAN+rVV10 finite-difference Γ-point phonons with their ground state (8 atoms, 147 k-points): 90 s on 16 vCPUs (AMD EPYC).", "r²SCAN DFPT permittivity and Born charges with their ground state (8 atoms, 147 k-points, 147-point k-mesh for the density and further k-points of its own for the field's response): 73 s on 16 vCPUs (AMD EPYC).", "r²SCAN+rVV10 single point with Berry-phase polarisation, 7 runs (8 atoms, 8×8×8 k-mesh): 60 s to 2.0 min each on 16 vCPUs (AMD EPYC), summing to 10 min.", "Together these used 3.5 vCPU-hours."]}}